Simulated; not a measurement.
{"formula": "SrNi5P2", "space_group": "Immm", "property": "electric field gradients and quadrupole couplings", "method": {"name": "r²SCAN", "program": "our DFT code", "known_error": "In our tests on 74 crystals, none a known magnet or with a U, 83 quadrupole couplings lay typically 10% from the measured ones, but small ones can be far off, and in four salts with nearly degenerate d orbitals Fe's Mössbauer splittings were mostly 1.6 to 3 times too large."}, "notes": ["The gradients are for atoms at rest. Vzz is the tensor's principal value of largest size. A coupling is the size of eQVzz/h, for the isotope's tabulated quadrupole moment Q (Stone, IAEA, INDC(NDS)-0833, 2021). A site's number counts its element's sites in the structure's order.", "The gradients are those of the magnetic state, whose order, uneven filling of the orbitals or slight distortion can give a site a gradient or an asymmetry that the structure's symmetry forbids. Where it makes a site's atoms differ, the largest is given. An NQR line leaves out the hyperfine field of that order, which would split it."], "caution": "Some of these results are doubtful; see the notes after them.", "values": {"sites": {"Sr": {"Vzz_1e21_V_per_m2": -1.01, "asymmetry": 0.32, "isotope": "87Sr", "quadrupole_coupling_size_MHz": 7.47, "highest_NQR_line_MHz": 1.23}, "Ni1": {"Vzz_1e21_V_per_m2": -0.12, "asymmetry": 0.47, "Vzz_axis": "along c (towards a neighbouring P)", "isotope": "61Ni", "quadrupole_coupling_size_MHz": 0.457, "highest_NQR_line_MHz": 0.237}, "Ni2": {"Vzz_1e21_V_per_m2": -1.55, "asymmetry": 0.44, "Vzz_axis": "at 61° to its shortest bond (to P)", "isotope": "61Ni", "quadrupole_coupling_size_MHz": 6.08, "highest_NQR_line_MHz": 3.14}, "P": {"Vzz_1e21_V_per_m2": 2.35, "asymmetry": 0.93}}}, "structure": {"cell": {"a": 3.676, "b": 6.453, "c": 9.158}, "sites": [["Sr", "2a", 0, 0, 0], ["Ni", "2d", 0.5, 0, 0.5], ["Ni", "8l", 0, 0.1861, 0.3363], ["P", "4j", 0.5, 0, 0.2634]], "relaxed_in": "r²SCAN", "starting_structure": "a calculated one from the Alexandria database"}, "ground_state": {"method": "r²SCAN", "program": "our DFT code", "energy_above_hull_meV_per_atom": 44, "magnetic_order": "ferromagnetic", "kind_of_order_is_decided_in_this_method": false}, "notes_on_the_results": {"notes": ["At Ni1, a coarser mesh of k-points changes the gradient by 24%.", "By Löwdin's projections, Ni1's d orbitals hold 8.90 electrons, and dxy + dx²−y² − (dxz + dyz)/2 − dz² is +0.21, with z along the axis of Vzz; Ni2's d orbitals hold 8.90 electrons, and dxy + dx²−y² − (dxz + dyz)/2 − dz² is −0.13, with z along the axis of Vzz. These counts move charge from anions to cations, so they compare only between sites with like neighbours, and to about 0.03 electron. A positive imbalance makes Vzz more positive, but uneven p orbitals, which aren't counted, often outweigh it.", "The gradient at Ni1 and Ni2 is less sure than the known error says. In our repeats of gradients over 0.3 × 10²¹ V/m² that passed our other checks, our DFT code's and VASP's sizes differed by over a quarter at 17 of 48 sites of Ni and 12 of 44 of Ir, against 4% of all others.", "At Sr and P, a coarser mesh of k-points may change the gradient by up to a quarter, or by 0.04 × 10²¹ V/m² where it is small.", "Where the asymmetry is near 1, Vzz's sign and axis say little.", "The remaining notes are on the crystal's structure and ground state.", "The magnetic order is undecided, since the lowest states are too close to rank with confidence. DFT often gives a metal weak moments that the real one lacks, so this one's may not be real."]}, "run_times": {"this_property": ["Our DFT code, r²SCAN single point with electric field gradients, 2 runs (8 atoms, spin-polarised): 82 s (1,728 k-points) and 2.6 min (3,645 k-points) on 16 vCPUs (AMD EPYC).", "Our DFT code, r²SCAN single point (8 atoms, 864 k-points, spin-polarised): 54 s on 16 vCPUs (AMD EPYC).", "Together these used 78 vCPU-minutes."]}}